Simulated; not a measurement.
{"formula": "KCd5Cl11", "space_group": "C2/m", "property": "relaxed structure and formation energy", "method": {"name": "r²SCAN+rVV10", "program": "dft"}, "notes": ["A learned potential took the relaxation's first steps, and DFT finished it. No distortion of lower symmetry was looked for, except any that an order of spins or orbitals brings, so the crystal may be unstable against one.", "The hull is built from a list of measured and predicted phases of these elements, in the same method. Most of those were relaxed by a learned potential and then loosely by DFT, which in a few left the potential's cell as it was.", "A label such as Cd1 counts that element's sites, in the structure's order.", "The formation energy is relative to bcc K, hcp Cd and Cl₂ molecules.", "Our list of phases has no other structure of this formula, so none was compared.", "The gap of a halide in r²SCAN+rVV10 is typically 25 to 35% too narrow, by our tests."], "values": {"formation_energy_eV_per_atom": -1.47, "energy_above_hull_meV_per_atom": 74, "cohesive_energy_eV_per_atom": 2.76, "band_gap_eV": 3.54, "gap_is_direct": false, "least_direct_gap_eV": 3.72, "density_g_per_cm3": 3.69, "volume_Å3_per_atom": 26.27, "magnetic_order": "none", "dimensions_of_bonding": 3, "is_polar": false, "nearest_neighbours_Å": {"Cd–Cl": 2.47, "K–Cl": 3.24}, "neighbours": {"K": "10 Cl (4 at 3.24, 4 at 3.65 and 2 at 3.66 Å)", "Cd1": "6 Cl at 2.63 Å [CdCl₆ octahedron, angles 83 to 97°]", "Cd2": "6 Cl at 2.47 to 3.00 Å", "Cl1": "4 Cd at 2.81 Å and 2 K at 3.66 Å", "Cl2": "3 Cd (1 at 2.63 and 2 at 2.66 Å)", "Cl3": "3 Cd (1 at 2.50, 1 at 2.67 and 1 at 3.00 Å, the nearest two 93° apart) and 1 K at 3.65 Å", "Cl4": "2 Cd at 2.47 and 2.63 Å (91° apart) and 1 K at 3.24 Å"}, "shortest_distances_of_other_pairs_Å": {"Cd–Cd": 3.65}, "lowest_mixture_of_other_formulas": [{"formula": "CdCl2", "space_group": "R-3m", "share_of_atoms": 0.706, "formation_energy_eV_per_atom": -1.429, "structure_is_from": "the Materials Project"}, {"formula": "KCdCl3", "space_group": "Pnma", "share_of_atoms": 0.294, "formation_energy_eV_per_atom": -1.818, "structure_is_from": "the Materials Project"}], "energy_above_that_mixture_meV_per_atom": 74}, "structure": {"cell": {"a": 9.431, "b": 13.876, "c": 7.315, "beta": 111.07}, "sites": [["K", "2a", 0, 0, 0], ["Cd", "2b", 0, 0.5, 0], ["Cd", "8j", 0.2119, 0.1497, 0.6478], ["Cl", "2c", 0, 0, 0.5], ["Cl", "4i", 0.3773, 0, 0.6152], ["Cl", "8j", 0.0791, 0.2138, 0.3103], ["Cl", "8j", 0.208, 0.375, -0.0048]], "relaxed_in": "r²SCAN+rVV10", "before_relaxation": {"source": "a calculated one from the Alexandria database", "space_group": "C2/m", "cell": {"a": 9.41, "b": 14.166, "c": 8.083, "beta": 111.16}, "sites": [["K", "2a", 0, 0, 0], ["Cd", "2b", 0, 0.5, 0], ["Cd", "8j", 0.2203, 0.1457, 0.6366], ["Cl", "2c", 0, 0, 0.5], ["Cl", "4i", 0.4014, 0, 0.642], ["Cl", "8j", 0.0877, 0.2094, 0.3264], ["Cl", "8j", 0.2169, 0.3743, 0.0347]]}}, "notes_on_the_results": {"notes": ["Through its 6 Cl, Cd1 shares edges with 4 Cd. Through its 6 Cl, Cd2 shares a face with 1 Cd, edges with 3 Cd, and corners with 3 Cd (Cd–Cl–Cd 150 to 180°). That count leaves out K.", "No moments survive from a start with parallel spins.", "The band gap is indirect, from the zone-boundary point k = (0, 1, 0.5) to Γ. The least direct gap lies at Γ. Here k is in the reciprocal axes of the conventional cell."], "on_the_method": {"known_error": "On compounds with a large volume per atom in our tests, it missed measured formation enthalpies by 0.06 eV per atom and volumes by 1.7% on average. Its competing phases and elements may have used any of our builds. Put on one zero, their energies agreed within 0.13 meV per atom in nine of ten, but about one magnetic run in fifty ended in another state."}}, "run_times": {"relaxation_and_ground_state": ["The learned potential PET-MAD, first guess at the structure, which DFT may not use (17 atoms): 20 s on 4 vCPUs (AMD EPYC).", "r²SCAN+rVV10 single point, 2 runs (17 atoms): 6 s (3×3×3 k-mesh, spin-polarised) and 16 s (96 k-points) on 16 vCPUs (Intel Xeon).", "r²SCAN+rVV10 relaxation, 2 runs (17 atoms): 6 s (24 k-points, 2 steps) and 22 s (3×3×3 k-mesh, 7 steps) on 16 vCPUs (Intel Xeon).", "r²SCAN+rVV10 single point with band energies, 2 runs (17 atoms, 24 k-points): 5 s (bands at 35 k-points) and 23 s (bands at 79 k-points) on 16 vCPUs.", "Together these used 22 vCPU-minutes."]}}